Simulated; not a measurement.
{"formula": "VRh2Ir", "space_group": "Ama2", "property": "plasma frequency and Fermi velocity", "method": {"name": "r²SCAN", "program": "The DFT code and BoltzTraP2 26.3.1", "known_error": "In our tests on 28 metals, its plasma frequencies missed the measured ones by 13% in the median and were mostly too high, most of all in the magnets Fe and FeSn, at 1.7 and 2.6 times the measured."}, "notes": ["BoltzTraP2 interpolated the bands from 301 irreducible k-points. The sums over the Fermi surface are at 300 K, without spin–orbit coupling. The plasma frequency is Drude's, unscreened. All electrons are taken to have one mean free path λ, which isn't calculated. Correlations that make electrons heavier are left out."], "structure": {"cell": {"a": 4.297, "b": 9.327, "c": 5.402}, "sites": [["V", "4b", 0.25, 0.1658, 0], ["Rh", "4b", 0.25, 0.1674, 0.5012], ["Rh", "4b", 0.25, 0.4164, 0.2509], ["Ir", "4b", 0.25, 0.4159, 0.7492]], "relaxed_in": "r²SCAN", "starting_structure": "a calculated one from the Open Quantum Materials Database"}, "values": {"plasma_frequency_eV": 4.85, "rms_fermi_velocity_1e5_m_per_s": 5.06, "resistivity_times_mean_free_path_1e-16_ohm_m2": 11.0, "lowest_plasma_frequency_eV": 4.8, "highest_plasma_frequency_eV": 4.89, "resistivity_times_mean_free_path_along_best_axis_1e-16_ohm_m2": 10.0, "resistivity_times_mean_free_path_along_worst_axis_1e-16_ohm_m2": 11.6}, "ground_state": {"method": "r²SCAN", "program": "dft", "energy_above_hull_meV_per_atom": 0, "magnetic_order": "none"}, "notes_on_the_results": {"notes": ["The plasma frequency is 4.89 eV along a, 4.86 along c and 4.80 along b, with a root mean square of 4.85. On their own k-mesh, these sums have 0.48 states per eV and atom at the Fermi level.", "The resistivity times λ is 10.0 × 10⁻¹⁶ Ω m² along a, 11.5 along c and 11.6 along b, with a harmonic mean of 11.0."]}, "run_times": {"this_property": ["r²SCAN single point with band energies (8 atoms, 420 k-points, bands at 135 k-points): 27 s on 4 vCPUs (AMD EPYC).", "r²SCAN single point with band energies, 2 runs (8 atoms, 420 k-points): 13 s (bands at 301 k-points) and 17 s (bands at 320 k-points) on 16 vCPUs (AMD EPYC).", "BoltzTraP2, band interpolation and Boltzmann transport, 2 runs (8 atoms, 9 bands): 7 s (135 irreducible k-points) and 8 s (301 irreducible k-points) on 4 vCPUs (Intel Xeon).", "Together these used 11 vCPU-minutes."]}}